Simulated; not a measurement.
{"formula": "SrPuO3", "space_group": "Pnma", "property": "relaxed structure and formation energy", "method": {"name": "r²SCAN", "program": "dft", "known_error": "On compounds of Pa to Cm in our tests, with or without rVV10, it missed over 50 measured formation enthalpies by 0.07 to 0.08 eV per atom and 147 volumes by 2.2% on average."}, "notes": ["A learned potential took the relaxation's first steps, and DFT finished it. No distortion of lower symmetry was looked for, except any that an order of spins or orbitals brings, so the crystal may be unstable against one.", "The values with spin–orbit coupling rest on a further run, with no atom moved and the spins started along c. All the others leave it out. With Pa to Cm we haven't tested the coupling's effect on the formation energy against measurement, and it can differ much between functionals and between programs.", "The hull is built from a list of measured and predicted phases of these elements, in the same method. Most of those were relaxed by a learned potential and then loosely by DFT, which in a few left the potential's cell as it was.", "In our tests the cohesive energies of Th to Cm missed by up to 1 eV per atom.", "The density takes Pu's mass number as 244.", "A label such as O1 counts that element's sites, in the structure's order.", "A partly filled 5f shell has several states in r²SCAN, and a calculation can end in one that is up to 0.1 eV per atom above the lowest, with another gap and another ranking of the magnetic orders.", "The moments on plutonium are the spins alone, without the orbital moment, which opposes the spin and is usually as large or larger. The real moments on plutonium, and their order, may be quite different, or they may vanish.", "Plutonium has no stable isotope, so this crystal is radioactive.", "r²SCAN can choose the wrong magnetic order, or give one to a crystal that really has none."], "values": {"formation_energy_eV_per_atom": -3.343, "energy_above_hull_meV_per_atom": 22, "cohesive_energy_eV_per_atom": 6.05, "band_gap_eV": 0.73, "gap_is_direct": true, "least_direct_gap_eV": 0.73, "density_g_per_cm3": 8.04, "volume_Å3_per_atom": 15.67, "magnetic_order": "ferromagnetic", "kind_of_order_is_decided_in_this_method": true, "net_moment_μB_per_formula_unit": 4.0, "formation_energy_with_spin_orbit_eV_per_atom": -3.372, "band_gap_with_spin_orbit_eV": 0.81, "dimensions_of_bonding": 3, "is_polar": false, "nearest_neighbours_Å": {"Pu–O": 2.23, "Sr–O": 2.51}, "neighbours": {"Sr": "8 O at 2.51 to 3.09 Å [1 more O at 3.56 Å]", "Pu": "6 O (4 at 2.23 and 2 at 2.24 Å) [PuO₆ octahedron, angles 86 to 94°]", "O1": "2 Pu at 2.24 Å (145° apart) and 2 Sr at 2.51 and 2.59 Å", "O2": "2 Pu at 2.23 Å (147° apart) and 3 Sr (1 at 2.53, 1 at 2.81 and 1 at 3.09 Å)"}, "shortest_distances_of_other_pairs_Å": {"Sr–Pu": 3.51}, "lowest_mixture_of_other_formulas": [{"formula": "Sr2PuO4", "space_group": "Pbam", "share_of_atoms": 0.7, "formation_energy_eV_per_atom": -3.273, "structure_is_by_analogy": true}, {"formula": "PuO2", "space_group": "Fm-3m", "share_of_atoms": 0.3, "formation_energy_eV_per_atom": -3.581, "structure_is_from": "the Materials Project"}], "energy_above_that_mixture_meV_per_atom": 22}, "structure": {"cell": {"a": 6.147, "b": 8.557, "c": 5.96}, "sites": [["Sr", "4c", 0.0476, 0.25, 0.4862], ["Pu", "4a", 0, 0, 0], ["O", "4c", 0.4536, 0.25, 0.6034], ["O", "8d", 0.2054, 0.5574, 0.7026]], "relaxed_in": "r²SCAN", "before_relaxation": {"source": "a calculated one from the Open Quantum Materials Database", "space_group": "Pnma", "cell": {"a": 6.147, "b": 8.57, "c": 5.979}, "sites": [["Sr", "4c", 0.0469, 0.25, 0.4889], ["Pu", "4a", 0, 0, 0], ["O", "4c", 0.4585, 0.25, 0.6054], ["O", "8d", 0.1983, 0.5559, 0.6967]]}}, "notes_on_the_results": {"notes": ["Through its 8 O, Sr shares faces with 2 Pu, edges with 4 Sr and 4 Pu, and corners with 6 Sr and 2 Pu. Through its 6 O, Pu shares faces with 2 Sr, edges with 4 Sr, and corners with 2 Sr and 6 Pu (Pu–O–Pu 145 to 147°).", "The formation energy is relative to fcc Sr (ferromagnetic in r²SCAN, unlike the real metal; the moments lower that metal by about 8 meV per Sr atom), distorted δ-Pu (not its usual form, antiferromagnetic in r²SCAN, unlike the real metal) and O₂ molecules.", "Learned potentials relaxed some other structures of this formula and put them higher, and DFT didn't calculate them. The nearest is in space group Pm-3m, and is estimated to lie about 165 meV per atom higher.", "The relaxed crystal is itself among the listed phases, one built by analogy.", "The band gap is direct, at Γ. Both edges of the gap belong to the majority spin. r²SCAN puts the filled 5f levels of plutonium too high and the empty ones too low, so the real gap may be much wider than r²SCAN's, as it was by 1.5 to 2 eV in our tests of three dioxides."]}, "run_times": {"relaxation_and_ground_state": ["The learned potential PET-OMat, first guess at the structure, which DFT may not use (20 atoms): 9 s on 4 vCPUs (Intel Xeon).", "r²SCAN single point, 2 runs (20 atoms, spin-polarised): 2.5 min (64 k-points, light settings) and 2.5 min (36 k-points) on 4 vCPUs (Intel Xeon).", "r²SCAN single point, 25 runs (spin-polarised): from 42 s (20 atoms, 72 k-points, light settings) to 28 min (80 atoms, 64 k-points) on 16 vCPUs, summing to 99 min.", "r²SCAN relaxation, 4 runs (spin-polarised): from 5.3 min (20 atoms, 72 k-points, 9 steps) to 1.8 h (80 atoms, 64 k-points, 5 steps) on 16 vCPUs (Intel Xeon), summing to 2.5 h.", "r²SCAN single point with band energies, 3 runs (20 atoms, spin-polarised): from 74 s (36 k-points, bands at 14 k-points) to 3.9 min (256 k-points, bands at 102 k-points) on 16 vCPUs (Intel Xeon), summing to 8.2 min.", "r²SCAN+SOC single point with band energies (20 atoms, 36 k-points, bands at 14 k-points): 4.6 min on 16 vCPUs (Intel Xeon).", "Together these used 70 vCPU-hours."]}}